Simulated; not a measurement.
{"formula": "Au8Zn2Sb", "space_group": "C2/m", "property": "relaxed structure and formation energy", "method": {"name": "r²SCAN", "program": "dft", "known_error": "On alloys and other crystals with few anions or none in our tests, it missed measured formation enthalpies by 0.05 eV per atom and volumes by 1.5% on average. Its competing phases and elements may have used any of our builds. Put on one zero, their energies agreed within 0.13 meV per atom in nine of ten, but about one magnetic run in fifty ended in another state."}, "notes": ["The values with spin–orbit coupling rest on a further run, with no atom moved. All the others leave it out.", "The hull is built from a list of measured and predicted phases of these elements, in the same method. Most of those were relaxed by a learned potential and then loosely by DFT, which in a few left the potential's cell as it was.", "In our tests the cohesive energies of 22 transition metals missed by 0.4 eV per atom on average, and a compound carries its elements' errors in proportion.", "The states at the Fermi level are averaged over about 0.1 eV.", "A label such as Au1 counts that element's sites, in the structure's order.", "The formation energy is relative to fcc Au, hcp Zn and rhombohedral Sb.", "Our list of phases has no other structure of this formula, so none was compared."], "values": {"formation_energy_eV_per_atom": -0.064, "energy_above_hull_meV_per_atom": 53, "cohesive_energy_eV_per_atom": 3.05, "band_gap_eV": 0.0, "states_at_fermi_level_per_eV_per_atom": 0.27, "unenhanced_sommerfeld_coefficient_mJ_per_K2_per_mol_of_atoms": 0.64, "density_g_per_cm3": 15.41, "volume_Å3_per_atom": 17.91, "magnetic_order": "none", "formation_energy_with_spin_orbit_eV_per_atom": -0.061, "band_gap_with_spin_orbit_eV": 0.0, "states_at_fermi_level_with_spin_orbit_per_eV_per_atom": 0.27, "dimensions_of_bonding": 3, "is_polar": false, "nearest_neighbours_Å": {"Au–Zn": 2.65, "Au–Sb": 2.89}, "neighbours": {"Au1": "2 Zn at 2.74 Å, 8 Au at 2.80 to 3.31 Å and 1 Sb at 3.01 Å", "Au2": "3 Zn (2 at 2.76 and 1 at 2.77 Å), 8 Au at 2.87 to 3.11 Å and 1 Sb at 2.94 Å [distorted cuboctahedron]", "Au3": "3 Zn at 2.65 Å, 8 Au (5 at 2.80 to 2.96 and 3 at 3.51 to 3.62 Å) and 2 Sb at 3.44 Å", "Au4": "1 Zn at 2.71 Å, 9 Au (7 at 2.89 to 2.98 and 2 at 3.51 to 3.61 Å) and 2 Sb at 2.89 Å", "Zn": "9 Au at 2.65 to 2.77 Å", "Sb": "12 Au (8 at 2.89 to 3.01 and 4 at 3.44 Å)"}, "shortest_distances_of_other_pairs_Å": {"Zn–Zn": 3.48, "Sb–Sb": 3.88}, "lowest_mixture_of_other_formulas": [{"formula": "Au3Zn", "space_group": "Cmce", "share_of_atoms": 0.727, "formation_energy_eV_per_atom": -0.149, "structure_is_from": "the Materials Project"}, {"formula": "AuSb2", "space_group": "Pa-3", "share_of_atoms": 0.136, "formation_energy_eV_per_atom": -0.059, "structure_is_from": "the Materials Project"}, {"formula": "Au", "share_of_atoms": 0.136}], "energy_above_that_mixture_meV_per_atom": 53}, "structure": {"cell": {"a": 15.858, "b": 3.885, "c": 6.624, "beta": 105.1}, "sites": [["Au", "4i", 0.098, 0, 0.4557], ["Au", "4i", 0.1767, 0, 0.9368], ["Au", "4i", 0.3258, 0, 0.7448], ["Au", "4i", 0.4557, 0, 0.2798], ["Zn", "4i", 0.2921, 0, 0.3316], ["Sb", "2a", 0, 0, 0]], "relaxed_in": "r²SCAN", "before_relaxation": {"source": "a calculated one from the Alexandria database", "space_group": "C2/m", "cell": {"a": 15.39, "b": 4.049, "c": 6.723, "beta": 106.7}, "sites": [["Au", "4i", 0.1024, 0, 0.4672], ["Au", "4i", 0.1789, 0, 0.9271], ["Au", "4i", 0.3392, 0, 0.7661], ["Au", "4i", 0.4569, 0, 0.2787], ["Zn", "4i", 0.2839, 0, 0.3398], ["Sb", "2a", 0, 0, 0]]}}, "notes_on_the_results": {"notes": ["DFT reaches this structure both by itself and after a learned potential has taken the relaxation's first steps. No distortion of lower symmetry was looked for, except any that an order of spins or orbitals brings, so the crystal may be unstable against one.", "No lower state came from starting with parallel spins."]}, "run_times": {"relaxation_and_ground_state": ["The learned potential PET-MAD, first guess at the structure, which DFT may not use (11 atoms): 13 s on 4 vCPUs (AMD EPYC).", "r²SCAN single point, 3 runs (11 atoms): from 15 s (200 k-points, light settings) to 19 s (60 k-points, spin-polarised) on 4 vCPUs (AMD EPYC), summing to 51 s.", "r²SCAN single point, 3 runs (11 atoms): from 10 s (200 k-points, spin-polarised, light settings) to 13 s (540 k-points) on 16 vCPUs (AMD EPYC), summing to 33 s.", "r²SCAN relaxation, 4 runs (11 atoms): from 9 s (80 k-points, 5 steps) to 43 s (540 k-points, 9 steps) on 16 vCPUs (AMD EPYC), summing to 2.0 min.", "r²SCAN single point with band energies (11 atoms, 240 k-points, bands at 333 k-points): 15 s on 16 vCPUs (Intel Xeon).", "r²SCAN single point with density of states (11 atoms, 135 k-points, 1,080-point k-mesh for the density of states): 17 s on 16 vCPUs (AMD EPYC).", "r²SCAN+SOC single point with density of states (11 atoms, 135 k-points, 1,080-point k-mesh for the density of states): 61 s on 16 vCPUs (AMD EPYC).", "Together these used 70 vCPU-minutes."]}}